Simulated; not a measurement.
{"formula": "BaLa2O4", "space_group": "Pnma", "property": "point defect", "of": {"defect": "interstitial H"}, "method": {"name": "HSE06 supercell at one k-point, with the atoms held where r²SCAN left them after a search in PBEsol, and corrected for its size", "program": "VASP 6.6.1, with our DFT code for the band gap and the permittivities, and pydefect 0.10.1 for the correction", "known_error": "Hydrogen's levels were 0.09 eV from measured ones on average in eight semiconductors, though in wide gaps it came out deep where a shallow state is also seen."}, "notes": ["Charges from +1 to −1 were calculated, in a supercell of 84 atoms whose images lie 10.7 Å apart. There, at one mean-value k-point, away from Γ, VASP relaxed eleven defect structures with PBEsol, and then, with r²SCAN, the best at each charge that the defect held. A relaxation stops, often at its first step in the second functional, once it is predicted to gain under 4 meV more in the first or 8 meV in the second, and that gain is counted. One that runs out of steps may have up to 50 meV left. The size correction (after Kumagai and Oba) uses a static permittivity of 24 to 32 by axis.", "Only its likeliest places were calculated, so a lower one may have been missed. Only the nearest neighbours are listed, so longer bonds may be left out.", "The remaining notes are on the crystal's structure and ground state.", "The gap in r²SCAN is typically 20 to 30% too narrow, by our tests."], "caution": "Some of these results are doubtful; see the notes after them.", "values": {"host_band_gap_eV": 4.55, "stable_charges": null, "transition_levels": [{"charges": "+1/-1", "above_valence_band_eV": null, "below_conduction_band_eV": null}]}, "structure": {"cell": {"a": 10.715, "b": 3.703, "c": 12.652}, "sites": [["Ba", "4c", 0.2508, 0.25, 0.1456], ["La", "4c", 0.0733, 0.25, 0.8851], ["La", "4c", 0.0844, 0.25, 0.3886], ["O", "4c", 0.0684, 0.25, 0.5778], ["O", "4c", 0.2852, 0.25, 0.8219], ["O", "4c", 0.3726, 0.25, 0.5164], ["O", "4c", 0.4915, 0.25, 0.2837]], "relaxed_in": "r²SCAN", "starting_structure": "a calculated one from the Materials Project"}, "ground_state": {"method": "r²SCAN", "program": "our DFT code", "energy_above_hull_meV_per_atom": 0, "magnetic_order": "none"}, "notes_on_the_results": {"notes": ["VASP then ran HSE06 on two of the defect's structures and on the perfect cell, with the atoms held. Those are the states that were stable in r²SCAN or might become so, and the hybrid hasn't tested any other charge. The valence-band top is the perfect cell's highest level, moved by r²SCAN's step from its k-point to the true top, and the gap of 4.5 eV is HSE06's by our DFT code.", "As the Fermi level rises through the gap, the defect's charge seems to go from +1 to −1. (+1/−1) isn't settled: at a charge of 0, the search for a trapped electron found only one that has at most a quarter of its orbital on any one atom, and whose depth this method can't give. Whatever that state's energy, the charges +1 and −1 cross 3.29 eV above the valence-band top and 1.26 eV below the conduction-band bottom, so the donor level is at least that deep. The charge of −1 may not be stable at all, since the state at a charge of 0 may lie lower.", "Counting from the valence-band top, the study from r²SCAN's energies, in the same gap, has (+1/−1) unsettled at 3.21 eV.", "At a charge of +1, it has 1 O at 0.98 Å. At a charge of −1, it has 1 Ba at 2.34 Å, 3 La at 2.36 to 2.54 Å and 5 O at 2.36 to 2.80 Å.", "Much of the conduction-band bottom lies on La, whose 4f levels r²SCAN misplaces, so the defect's levels are less sure than usual.", "HSE06 often makes so wide a gap too narrow, by a few tenths of an eV or, in the widest, by over 2 eV, so levels may lie further from one edge or both than is given, and one just inside the true gap may be missed.", "The remaining notes are on the crystal's structure and ground state.", "Learned potentials relaxed some other structures of this formula and put them higher, and DFT didn't calculate them, so one may still be lower."]}, "run_times": {"this_property": ["Our DFT code, r²SCAN single point (28 atoms, 20 k-points): 31 s on 4 vCPUs (AMD EPYC).", "Our DFT code, HSE06 single point with band energies (28 atoms, 12 k-points, bands at 2 k-points): 4.3 min on 16 vCPUs (AMD EPYC).", "Our DFT code, r²SCAN single point with band energies (28 atoms, 48 k-points, bands at 4 k-points): 13 s on 16 vCPUs (AMD EPYC).", "Our DFT code, r²SCAN DFPT Γ-point phonons, permittivity and Born charges with their ground state (28 atoms, 20 k-points, further k-points of its own for the field's response): 88 s on 16 vCPUs (AMD EPYC).", "pydefect, finite-size charge corrections, 17 runs: 2 to 5 s each on 4 vCPUs, summing to 46 s.", "Its runs, timed or not, include those on the perfect crystal, and the semilocal search for the defect's structures."]}}